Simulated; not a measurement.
{"formula": "Mg2Co2In", "space_group": "Immm", "property": "plasma frequency and Fermi velocity", "method": {"name": "r²SCAN", "program": "The DFT code and BoltzTraP2 26.3.1", "known_error": "In our tests on 28 metals, its plasma frequencies missed the measured ones by 13% in the median and were mostly too high, most of all in the magnets Fe and FeSn, at 1.7 and 2.6 times the measured."}, "notes": ["BoltzTraP2 interpolated the bands from 528 irreducible k-points. The sums over the Fermi surface are at 300 K, without spin–orbit coupling. The plasma frequency is Drude's, unscreened. All electrons are taken to have one mean free path λ, which isn't calculated. Correlations that make electrons heavier are left out.", "These are the figures of the magnetic order that is given, and can change much with that order.", "The remaining notes are on the crystal's structure and ground state.", "r²SCAN puts the magnetic metals Cr, Fe and Co too low in energy beside many of their compounds, so one that has been made can seem unstable, most of all where that element is among its competing phases.", "r²SCAN can give a metal moments that are too large, or that the real one lacks, and can choose the wrong order."], "caution": "The crystal's structure or ground state is in some doubt; see the notes after the results.", "values": {"plasma_frequency_eV": 3.56, "rms_fermi_velocity_1e5_m_per_s": 5.25, "resistivity_times_mean_free_path_1e-16_ohm_m2": 22.6, "lowest_plasma_frequency_eV": 1.2, "highest_plasma_frequency_eV": 5.36, "resistivity_times_mean_free_path_along_best_axis_1e-16_ohm_m2": 10.5, "resistivity_times_mean_free_path_along_worst_axis_1e-16_ohm_m2": 144}, "structure": {"cell": {"a": 4.325, "b": 5.115, "c": 7.644}, "sites": [["Mg", "4i", 0, 0, 0.3068], ["Co", "4g", 0, 0.2722, 0], ["In", "2b", 0, 0.5, 0.5]], "relaxed_in": "r²SCAN", "starting_structure": "a guess, made by putting other elements into a known structure and scaling its cell"}, "ground_state": {"method": "r²SCAN", "program": "dft", "energy_above_hull_meV_per_atom": 208, "magnetic_order": "antiferromagnetic"}, "notes_on_the_results": {"notes": ["The plasma frequency is 5.36 eV along a, 2.79 along b and 1.20 along c, with a root mean square of 3.56. On their own k-mesh, these sums have 0.30 states per eV and atom at the Fermi level.", "The resistivity times λ is 10.5 × 10⁻¹⁶ Ω m² along a, 32.7 along b and 144 along c, with a harmonic mean of 22.6.", "The remaining notes are on the crystal's structure and ground state.", "The crystal's relaxation moved far from the starting structure."]}, "run_times": {"this_property": ["r²SCAN single point with band energies, 5 runs (10 atoms, 540 k-points, spin-polarised): from 16 s (bands at 90 k-points) to 35 s (bands at 528 k-points) on 16 vCPUs, summing to 2.2 min.", "BoltzTraP2, band interpolation and Boltzmann transport, 3 runs (10 atoms, 16 bands): from 7 s (90 irreducible k-points) to 9 s (528 irreducible k-points) on 4 vCPUs (AMD EPYC), summing to 24 s.", "Together these used 37 vCPU-minutes."]}}